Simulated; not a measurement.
{"formula": "Cu2Mg3(AsO4)3", "space_group": "C2/c", "property": "magnetic ground state among collinear orders", "method": {"name": "r²SCAN", "program": "dft", "known_error": "On insulators without a U in our tests, it told rightly whether a magnet has a net moment or is an antiferromagnet in 124 of 135, missed measured ordered moments by 0.4 μB on average, and gave an order to 9 of 22 that really have none. Its competing phases and elements may have used any of our builds. Put on one zero, their energies agreed within 0.13 meV per atom in nine of ten, but about one magnetic run in fifty ended in another state."}, "notes": ["The moments are spins alone, and a site's is that within a sphere whose radius is about 0.4 of its atom's shortest bond.", "A label such as Cu2 counts that element's sites, in the structure's order."], "caution": "Some of these results are doubtful; see the notes after them.", "values": {"magnetic_order": "antiferromagnetic", "kind_of_order_is_decided_in_this_method": false, "net_moment_μB_per_formula_unit": 0.0, "site_moments_μB": {"Cu2": [0.68, -0.68], "O2": [0.08, -0.08], "O3": [0.05, -0.05]}, "list_of_orders": [{"order": "the ground state's order (spins opposed in all of the Cu2–Cu2 pairs at 3.36 Å and all at 8.48 Å)", "energy_meV_per_magnetic_atom": -0.5}, {"order": "spins opposed in all of the Cu2–Cu2 pairs at 3.36 Å and half at 8.48 Å", "energy_meV_per_magnetic_atom": -0.5}, {"order": "spins opposed in all of the Cu2–Cu2 pairs at 3.36 Å and none at 8.48 Å", "energy_meV_per_magnetic_atom": -0.5}, {"order": "spins opposed in half of the Cu2–Cu2 pairs at 3.36 Å and half at 8.48 Å", "energy_meV_per_magnetic_atom": -0.2}, {"order": "parallel spins", "energy_meV_per_magnetic_atom": 0}]}, "structure": {"cell": {"a": 11.907, "b": 12.88, "c": 6.711, "beta": 112.84}, "sites": [["Cu", "4a", 0, 0, 0], ["Cu", "4e", 0, 0.4977, 0.25], ["Mg", "4e", 0, 0.7419, 0.25], ["Mg", "8f", 0.2126, 0.1573, 0.6192], ["As", "4e", 0, 0.2889, 0.25], ["As", "8f", 0.2321, 0.1177, 0.1228], ["O", "8f", 0.0363, 0.2197, 0.4782], ["O", "8f", 0.1075, 0.3819, 0.2668], ["O", "8f", 0.1155, 0.3911, 0.8158], ["O", "8f", 0.162, 0.1728, 0.8787], ["O", "8f", 0.1695, 0.0022, 0.6109], ["O", "8f", 0.2151, 0.1891, 0.3188]], "relaxed_in": "r²SCAN", "starting_structure": "a calculated one from the Materials Project"}, "ground_state": {"method": "r²SCAN", "program": "dft", "energy_above_hull_meV_per_atom": 0}, "notes_on_the_results": {"notes": ["By their coarse meshes of k-points, the list's energies can be several meV off.", "The lowest orders that were compared lie within 1 meV per magnetic atom of each other, so in this method the crystal would order only below about 10 K, if at all, unless other pairs of spins couple more strongly.", "The magnetic order is undecided, since the lowest states are too close to rank with confidence. One of them has a net moment of 1.0 μB per formula unit, and the values are for another. Spins are opposed in all of the Cu2–Cu2 pairs at 3.36 Å. The spins form alternating (001) layers, 3.1 Å apart.", "This is the lowest state found from ten collinear starts. The list's distances and energies, per magnetic atom, are from rougher runs with fewer k-points, on the structure relaxed from parallel spins. With the full k-points, and relaxed only where that promised a gain, this state lies 0.5 meV per magnetic atom below parallel spins. Relaxing this order promised next to no gain, so its structure is the one to which the parallel start relaxed. The list leaves out further states, from −0.2 up. The atoms that count as magnetic here are half of the Cu.", "Without a U, the gap in r²SCAN of a compound with moments on an open d shell can be several times too narrow."]}}